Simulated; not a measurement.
{"formula": "C12H16Cl2CuN8", "space_group": "C2/c", "property": "orbital make-up of the electronic states", "method": {"name": "r²SCAN+rVV10, with Löwdin's projections of the states", "program": "our DFT code", "known_error": "In our tests on 61 crystals, our DFT code and VASP agreed within 0.05 eV on a centre and 1 point on a share nine times in ten, but another choice of orbitals often changes a share by 10 to 60% of itself, and typically moves a centre by 0.1 eV, or by 0.3 for an early metal's d and 0.7 for a metal's p."}, "notes": ["Our DFT code projects the states on free atoms' orbitals, made orthogonal by Löwdin's method, and our own script averages over energy, so counts and shares are approximate.", "A shell's centre is the mean energy of the middle 80% of its filled states, over all its element's atoms, and its marks are the means around their 10% and 90% points. Its count includes its share of the bonds, so a formally empty shell has one too.", "Energies are from the valence-band top, and states are counted down to −12 eV. A shell may have gaps between its marks, so its centre is a mean and needn't be a level. Weight in a distant band can pull a mark far out, and the centre too.", "The shares of the highest filled and the lowest empty state are means over any states that are degenerate with them. Those within 0.3 eV can differ, since a flatter band nearby can outweigh that state.", "The rest of the states lies in shells that aren't named, such as most elements' outer s, or in no orbital, as between the atoms. Most metals' empty p shells aren't projected on, so their neighbours' counts and shares take in part of that weight.", "The remaining notes are on the crystal's structure and ground state.", "Without a U, the gap in r²SCAN+rVV10 of a compound with moments on an open d shell can be several times too narrow.", "r²SCAN+rVV10 can choose the wrong magnetic order, or give one to a crystal that really has none."], "caution": "Some of these results are doubtful; see the notes after them.", "values": {"filled_shells": {"Cu 3d": {"electrons_per_atom": 9.3, "centre_eV": -2.13, "lower_mark_eV": -4.3, "upper_mark_eV": -0.5}, "C 2p": {"electrons_per_atom": 2.9, "centre_eV": -4.66, "lower_mark_eV": -9.6, "upper_mark_eV": -0.9}, "N 2p": {"electrons_per_atom": 3.4, "centre_eV": -5.48, "lower_mark_eV": -10.1, "upper_mark_eV": -1.0}, "H 1s": {"electrons_per_atom": 0.6, "centre_eV": -6.85, "lower_mark_eV": -10.2, "upper_mark_eV": -4.5}, "Cl 3p": {"electrons_per_atom": 5.7, "centre_eV": -1.06, "lower_mark_eV": -1.7, "upper_mark_eV": -0.5}}, "shares_within_0.3_eV_of_the_valence_band_top_percent": {"Cu 3d": 33, "N 2p": 22, "Cl 3p": 20, "C 2p": 17, "H 1s": 1, "the rest": 9}, "shares_within_0.3_eV_of_the_conduction_band_bottom_percent": {"Cu 3d": 59, "N 2p": 23, "C 2p": 3, "H 1s": 1, "the rest": 15}, "shares_of_the_highest_filled_state_percent": {"N 2p": 38, "Cu 3d": 35, "C 2p": 6, "Cl 3p": 3, "H 1s": 1, "the rest": 17}, "shares_of_the_lowest_empty_state_percent": {"Cu 3d": 59, "N 2p": 22, "C 2p": 3, "H 1s": 1, "the rest": 15}, "other_spins_edge_below_the_valence_band_top_eV": 0.03, "other_spins_edge_above_the_conduction_band_bottom_eV": 2.11, "top_and_bottom_have_opposite_spins": true}, "structure": {"cell": {"a": 13.694, "b": 9.431, "c": 13.807, "beta": 118.3}, "sites": [["Cu", "4c", 0.25, 0.25, 0], ["C", "8f", 0.0322, 0.0076, 0.1395], ["C", "8f", 0.0209, 0.124, 0.8838], ["C", "8f", 0.0524, 0.1064, 0.4029], ["C", "8f", 0.1809, 0.3131, 0.1749], ["C", "8f", 0.2116, 0.2785, 0.2843], ["C", "8f", 0.2042, 0.3202, 0.6857], ["N", "8f", 0.1303, 0.1067, 0.9364], ["N", "8f", 0.1484, 0.0336, 0.4477], ["N", "8f", 0.1882, 0.34, 0.7737], ["N", "8f", 0.2428, 0.2408, 0.1411], ["H", "8f", -0.0118, 0.23, 0.8668], ["H", "8f", 0.0515, 0.221, 0.4041], ["H", "8f", 0.1201, 0.0272, 0.1814], ["H", "8f", 0.1169, 0.3835, 0.1187], ["H", "8f", 0.1752, 0.32, 0.3326], ["H", "8f", 0.1338, 0.4041, 0.7846], ["H", "8f", 0.155, 0.3767, 0.6096], ["H", "8f", 0.2294, 0.065, 0.4888], ["Cl", "8f", 0.0946, 0.4855, 0.9182]], "relaxed_in": "r²SCAN+rVV10", "starting_structure": "a measured one from the Crystallography Open Database"}, "ground_state": {"method": "r²SCAN+rVV10", "program": "our DFT code", "energy_above_hull_meV_per_atom": 251, "magnetic_order": "ferromagnetic", "kind_of_order_is_decided_in_this_method": false}, "notes_on_the_results": {"notes": ["What a shell has below the lowest energy that is counted, as in the 2s bands of N, O and F, is left out, so its count can be short. That limit may run through a band here, so the marks and centres of N 2p and H 1s may depend on it.", "The remaining notes are on the crystal's structure and ground state.", "The crystal's relaxation moved far from the starting structure.", "Its cell's c ends 6% shorter than in the measured structure from which it began. The calculation leaves out thermal and zero-point expansion.", "The magnetic order is undecided, since the lowest states are too close to rank with confidence. The spins lie 7.1 Å or more apart and hardly couple, so they would be paramagnetic at all but the lowest temperatures."]}, "run_times": {"this_property": ["Our DFT code, r²SCAN+rVV10 single point with density of states (78 atoms, 4×4×4 k-mesh, 8×8×8 k-mesh for the density of states, spin-polarised): 16 min on 16 vCPUs (Intel Xeon)."]}}